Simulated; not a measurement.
{"formula": "Ca2TiPt7P3", "space_group": "I-4m2", "property": "optical response and colour of a metal", "method": {"name": "r²SCAN", "program": "dft", "known_error": "In our tests on 21 metals, its reflectance near 633 nm missed the measured one by 4 percentage points in the median, but by 19 to 28 in copper, TiN and AuAl₂, and in an earlier test by 38 in VN."}, "notes": ["The spectrum is that of independent particles, without local fields or spin–orbit coupling. The free electrons' damping isn't calculated, but taken as 0.1 eV. The transitions between bands are smeared by 0.1 eV, and their lifetimes, which would smooth peaks and dips, are left out.", "A reflectance is a flat surface's at normal incidence, and the colour is that of its mirror reflection in daylight. They and ε are means over polarisations. The film is free-standing and has that mean ε, and the sunlight is AM1.5G. The sphere is far smaller than the wavelength, and a value for a range is a mean over photon energy.", "The lowest plasmon is taken as the first energy at which ε₁ rises through zero with an ε₂ under 2, or under 5 if that zero is sharp. The strongest peak of energy loss can lie far higher. Over 8 eV ε₁ often grazes zero, so the plasmon can be many eV wide, and another zero could have counted. Its energy hasn't been tested against measurement."], "structure": {"cell": {"a": 4.02, "c": 27.064}, "sites": [["Ca", "4e", 0, 0, 0.1667], ["Ti", "2a", 0, 0, 0], ["Pt", "2b", 0, 0, 0.5], ["Pt", "4e", 0, 0, 0.293], ["Pt", "4f", 0, 0.5, 0.0706], ["Pt", "4f", 0, 0.5, 0.5717], ["P", "2c", 0, 0.5, 0.25], ["P", "4e", 0, 0, 0.3776]], "relaxed_in": "r²SCAN", "starting_structure": "a calculated one, made by putting other elements into a structure from the Materials Project or the Crystallography Open Database and relaxing it with the learned potential PET-OMat"}, "values": {"unscreened_plasma_energy_of_free_electrons_eV": 2.56, "least_unscreened_plasma_energy_over_polarisations_eV": 1.75, "polarisation_of_plasmon_and_onset": "across c", "lowest_plasmon_eV": 14.44, "interband_onset_eV": null, "reflectance_percent": {"450 nm": 50, "550 nm": 52, "633 nm": 53, "650 nm": 54}, "permittivity_at_633_nm": {"ε1": 2.8, "ε2": 22}, "interband_ε2": {"0.5 eV": 33, "0.75 eV": 37, "1 eV": 27, "1.25 eV": 28, "1.5 eV": 30, "2 eV": 22, "3 eV": 15, "5 eV": 6.9}, "colour_CIELAB": {"L*": 77, "a*": 0, "b*": 2, "C*": 2}, "sunlight_absorbed_by_an_opaque_piece_percent": 46, "daylight_through_a_10_nm_film_percent": 22, "width_of_hyperbolic_range_eV": 0.0, "absorption_of_a_small_sphere_in_water_um2_per_um3": {"400 to 700 nm": 14, "700 to 1350 nm": 4.2}, "mean_interband_ε2_from_800_to_2500_nm": 31}, "ground_state": {"method": "r²SCAN", "program": "dft", "energy_above_hull_meV_per_atom": 0, "magnetic_order": "none"}, "notes_on_the_results": {"notes": ["The free electrons' plasma energy is 2.56 eV (2.9 across c and 1.7 along c). The plasmon is given for light polarised across c, where the crystal conducts best. That polarisation's ε₁ first rises through zero at 0.57 eV, but with an ε₂ of 34 that is too damped to count as a plasmon. The lowest zero that is sharp, or has little loss, is the plasmon at 14.44 eV.", "For light polarised across c, the ε₂ of the transitions between bands is already over 1 at 0.3 eV, the lowest energy that is looked at, so no onset is given. A clear window, in which it stays under 1 just above the plasmon, is looked for only where the plasmon lies under 5 eV.", "At 633 nm, depending on the polarisation, it reflects 54% across c and 52% along c, a contrast of 3 points by the unrounded values.", "The absorption of a small sphere of it in water has no strong, clear peak between 0.5 and 5 eV, but rises to 57 μm² per μm³ by 5 eV. The sphere's plasmon needs ε₁ near −3.5 and a small ε₂.", "From 6.33 eV to 8 eV, the highest that is looked at, ε₁ is negative for one polarisation and positive for another, and that is the widest of several such stretches. But to count as hyperbolic it has to be larger in size than ε₂ in both, and no such range is 0.05 eV wide. Within that stretch it comes nearest at 7.27 eV, where ε is 0.82 + 5.4i across c and −0.85 + 5.7i along c."]}, "run_times": {"this_property": ["r²SCAN single point with independent-particle optics (13 atoms, 256 k-points, 128-point k-mesh for the optics, 205 bands, k·p interpolation between the k-points): 2.3 min on 4 vCPUs (AMD EPYC)."]}}